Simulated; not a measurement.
{"formula": "Ca3P2", "space_group": "P-3m1", "property": "effective masses", "method": {"name": "r²SCAN+rVV10 without spin–orbit coupling or phonons, as the bare bands' conductivity masses, averaged over each edge's carriers at 300 K", "program": "The DFT code and BoltzTraP2 26.3.1", "known_error": "In our tests against HSE06 with spin–orbit coupling, r²SCAN's mean masses were 8% off for the electrons of 12 semiconductors and 13% off for the holes of nine, which were mostly too light."}, "notes": ["A carrier's mass is the harmonic mean over directions.", "The distance to the next band is the least at one k-point, among the states within 0.1 eV of the edge.", "The remaining notes are on the crystal's structure and ground state.", "The gap in r²SCAN+rVV10 is typically 20 to 30% too narrow, by our tests."], "caution": "The crystal's structure or ground state is in some doubt; see the notes after the results.", "structure": {"cell": {"a": 4.674, "c": 6.906}, "sites": [["Ca", "1a", 0, 0, 0], ["Ca", "2d", "1/3", "2/3", 0.3379], ["P", "2d", "1/3", "2/3", 0.7716]], "relaxed_in": "r²SCAN+rVV10", "starting_structure": "a calculated one from the Open Quantum Materials Database"}, "values": {"electron_mass_mₑ": 0.82, "electron_masses_by_direction_mₑ": {"in the ab plane": 0.93, "along c": 0.67}, "electron_density_of_states_mass_mₑ": 1.3, "effective_density_of_conduction_states_at_300_K_per_cm3": 3.5e+19, "conduction_bottom_at": "K", "distance_to_the_next_conduction_band_eV": 1.2, "hole_mass_mₑ": 0.71, "hole_masses_by_direction_mₑ": {"in the ab plane": 2.0, "along c": 0.31}, "hole_density_of_states_mass_mₑ": 1.0, "effective_density_of_valence_states_at_300_K_per_cm3": 2.7e+19, "valence_top_at": "Γ", "distance_to_the_next_valence_band_eV": 0.73}, "ground_state": {"method": "r²SCAN+rVV10", "program": "dft", "energy_above_hull_meV_per_atom": 12, "magnetic_order": "none"}, "notes_on_the_results": {"notes": ["The remaining notes are on the crystal's structure and ground state.", "The crystal lies 12 meV per atom above another structure of this formula, one from OQMD in space group C2/m."]}, "run_times": {"this_property": ["r²SCAN+rVV10 single point with band energies, 3 runs (5 atoms, 100 k-points): from 7 s (bands at 77 k-points) to 9 s (bands at 197 k-points) on 4 vCPUs (AMD EPYC), summing to 24 s.", "r²SCAN+rVV10 single point with band energies, 3 runs (5 atoms, 100 k-points): from 5 s (bands at 256 k-points) to 7 s (bands at 320 k-points) on 16 vCPUs (AMD EPYC), summing to 17 s.", "BoltzTraP2, band interpolation and Boltzmann transport (5 atoms, 2 bands, 544 irreducible k-points): 25 s on 4 vCPUs (AMD EPYC).", "Together these used 7.8 vCPU-minutes."]}}